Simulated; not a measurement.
{"material": "Os(0001) on HfC(110) (rock salt structure)", "family": "metal films on conducting carbides and nitrides", "design": {"metal": "Os(0001)", "substrate": "HfC(110)"}, "interface": "Os(0001) on HfC(110) (rock salt structure)", "metal_structure": "hcp", "model": "A clean film on a clean face, at 0 K. It is strained to a common cell with at least six of its atoms to a layer, and never to a smaller one or a multiple of that, even where the two lattices match, so it usually meets the face at many different sites. The work of adhesion is the work to part them, or twice the metal's surface energy if that is less. The contact angle follows from it by the Young–Dupré equation.", "method": "r²SCAN+rVV10 with PAW at 450 eV, in the DFT code. The learned potential PET-MAD searched for the face's reconstruction and the film's placing, and DFT relaxed the lowest that it found, with the ceramic's lower half held and the film's outer layers rigid. There is no dipole correction. The ceramic's surface energy is that of the lowest reconstruction that PET-MAD found in short searches of the face's smallest cell and of larger ones, by r²SCAN+rVV10, with its own PAW datasets and a smooth cutoff centred on 390 eV. It was relaxed on the slab's top, and the underside's share was taken off, so that the value is for a slab with it on both faces. A longer search might lower it. Each material's crystal, the ceramic's surface energy, the metal's and an insulator's band edges were calculated once beforehand, and aren't among this design's timed runs. The crystals and edges are from the DFT code, and a surface energy whose method isn't given above is from the DFT code.", "check_against_measurements": {"summary": "The work of adhesion was compared with published wetting, mostly read at second hand (Samsonov 1980, Xiao 1996, Nicholas 1998, Frage 2002, and others). Nearly all is of liquid drops, whose works were divided by 0.78, the median ratio of the liquids' measured tensions to the calculated surface energies. Only six pairs on these crystals were scored, too few for a verdict. Changes between Ag, Cu, Co and Ni on TiN were 0.89 J/m² off, against 1.68 for predicting none. The one change of substrate was 2.7 J/m² off, against a single doubtful angle for Co on ZrN, so the least change is supported only for a change of metal. On TiN and TiC, Ag, Cu, Co and Sn came out 0.5 to 1.2 J/m² too high. Pairs that reacted in the laboratory or were disputed were left out, though some are allowed here, such as Co on TiC. The angle was not scored, and the height is unchecked. Those six are all on the rock salt structure. Two that were found later, Cu on Mo₂C and Ag on Ti₂SnC, were missed by 0.1 and 0.2 J/m². The second was calculated to wet fully, so its value is just twice silver's surface energy. The other structures are unchecked, as are films of Sb, Bi and compounds.", "properties": {"work of adhesion": {"bar": "missed, with an error in a change of 1.30 J/m² where at most 0.45 was allowed, on 4 independent changes where 8 were needed", "least_change_taken_as_resolved": "1.5 J/m²"}}}, "caution": "Some of these results are doubtful; see the notes after them.", "work_of_adhesion_J_per_m2": null, "work_to_part_J_per_m2": null, "work_to_part_before_sides_relax_J_per_m2": null, "work_to_part_by_PET_MAD_J_per_m2": null, "given_back_as_sides_relax_J_per_m2": null, "contact_angle_degrees": null, "metal_surface_energy_J_per_m2": 3.64, "ceramic_surface_energy_mean_of_both_faces_J_per_m2": 3.9, "first_layer_above_highest_ceramic_atom_angstrom": 1.6, "first_layer_to_nearest_ceramic_atom": {"Os–C": {"least_angstrom": 1.96, "mean_angstrom": 2.41, "film_atoms": 12, "film_atoms_near_the_least": 8, "near_means_within_angstrom": 0.35}, "Os–Hf": {"least_angstrom": 2.54, "mean_angstrom": 2.8, "film_atoms": 12, "film_atoms_near_the_least": 8, "near_means_within_angstrom": 0.35}}, "in_the_top_angstrom_of_a_cell_of_the_bare_face": "1 C and 1 Hf, for the reconstruction under the film", "area_angstrom2": 75.8, "film_principal_strains": [-0.0007, -0.0209], "angle_as_laid_between_film_shortest_in_plane_bond_and_face_shortest_repeat_degrees": 25.2, "k_mesh": [3, 3, 1], "structure_relaxed_by_PET_MAD": {"cell_angstrom": [[-6.548, 4.63, 0.0], [-3.274, -9.26, 0.0], [0.0, 0.0, 26.155]], "elements": ["C", "C", "C", "C", "C", "Hf", "Hf", "Hf", "Hf", "Hf", "C", "C", "C", "C", "C", "Hf", "Hf", "Hf", "Hf", "Hf", "C", "C", "C", "C", "C", "Hf", "Hf", "Hf", "Hf", "Hf", "C", "C", "C", "C", "C", "Hf", "Hf", "Hf", "Hf", "Hf", "C", "C", "C", "C", "C", "Hf", "Hf", "Hf", "Hf", "Hf", "Os", "Os", "Os", "Os", "Os", "Os", "Os", "Os", "Os", "Os", "Os", "Os", "Os", "Os", "Os", "Os", "Os", "Os", "Os", "Os", "Os", "Os", "Os", "Os", "Os", "Os", "Os", "Os", "Os", "Os", "Os", "Os", "Os", "Os", "Os", "Os", "Os", "Os", "Os", "Os", "Os", "Os", "Os", "Os", "Os", "Os", "Os", "Os"], "positions_angstrom": [[-6.548, -2.316, 5.5], [-6.548, 2.315, 5.5], [-3.274, -2.316, 5.5], [-3.274, 2.315, 5.5], [-3.274, -6.946, 5.5], [-6.548, -4.629, 5.58], [-6.548, 0.001, 5.58], [-3.274, -4.629, 5.58], [-3.274, 0.001, 5.58], [-3.274, -9.26, 5.58], [-4.912, -4.63, 7.022], [-4.912, 0.001, 7.022], [-1.638, -4.63, 7.022], [-1.638, 0.001, 7.022], [-8.186, -4.63, 7.022], [-4.911, -2.314, 7.056], [-4.911, 2.316, 7.056], [-1.637, -2.314, 7.056], [-4.911, -6.945, 7.056], [-8.185, -2.314, 7.056], [-6.548, -2.315, 8.716], [-6.548, 2.315, 8.716], [-3.274, -2.315, 8.716], [-3.274, 2.315, 8.716], [-3.274, -6.945, 8.716], [-6.548, -4.63, 8.716], [-6.548, 0.0, 8.716], [-3.274, -4.63, 8.716], [-3.274, 0.0, 8.716], [0.0, 0.0, 8.716], [-4.926, -4.647, 10.32], [-4.913, 0.026, 10.356], [-1.618, -4.613, 10.394], [-1.655, -0.019, 10.381], [-8.169, -4.646, 10.317], [-4.906, -2.324, 10.362], [-4.935, 2.325, 10.296], [-1.681, -2.316, 10.376], [-4.898, -6.959, 10.306], [-8.15, -2.299, 10.331], [-6.616, -2.312, 12.157], [-6.469, 2.434, 12.41], [-3.389, -2.312, 12.16], [-3.003, 2.333, 12.433], [-3.28, -6.965, 11.936], [-6.544, -4.643, 11.818], [-6.503, -0.001, 11.873], [-3.329, -4.72, 11.827], [-3.321, -0.024, 11.877], [-3.222, -9.157, 11.8], [-7.697, -4.052, 14.21], [-9.796, -2.444, 13.943], [-10.121, -5.296, 14.237], [-10.377, -7.871, 14.177], [-10.596, -10.689, 14.127], [-12.014, -0.969, 14.128], [-12.254, -3.56, 14.154], [-12.585, -6.398, 14.142], [-12.819, -9.04, 14.346], [-14.535, -2.167, 13.593], [-14.721, -4.797, 14.231], [-14.907, -7.399, 13.502], [-8.288, -2.606, 16.32], [-10.475, -1.101, 16.324], [-10.72, -3.763, 16.298], [-11.024, -6.494, 16.359], [-11.248, -9.201, 16.356], [-12.634, 0.476, 16.292], [-12.93, -2.226, 16.325], [-13.17, -4.922, 16.304], [-13.49, -7.602, 16.339], [-8.542, -5.35, 16.308], [-8.825, -7.996, 16.309], [-15.65, -6.132, 16.296], [-7.645, -4.042, 18.499], [-9.828, -2.499, 18.499], [-10.101, -5.2, 18.499], [-10.374, -7.901, 18.499], [-10.646, -10.602, 18.499], [-12.011, -0.955, 18.499], [-12.283, -3.656, 18.499], [-12.556, -6.357, 18.499], [-12.829, -9.058, 18.499], [-14.466, -2.113, 18.499], [-14.739, -4.814, 18.499], [-15.012, -7.515, 18.499], [-8.282, -2.627, 20.655], [-10.464, -1.084, 20.655], [-10.737, -3.785, 20.655], [-11.01, -6.486, 20.655], [-11.283, -9.187, 20.655], [-12.647, 0.46, 20.655], [-12.92, -2.241, 20.655], [-13.193, -4.942, 20.655], [-13.466, -7.643, 20.655], [-8.555, -5.328, 20.655], [-8.828, -8.029, 20.655], [-15.648, -6.1, 20.655]]}, "structure_relaxed_by_DFT": {"cell_angstrom": [[-6.548, 4.63, 0.0], [-3.274, -9.26, 0.0], [0.0, 0.0, 26.155]], "elements": ["C", "C", "C", "C", "C", "Hf", "Hf", "Hf", "Hf", "Hf", "C", "C", "C", "C", "C", "Hf", "Hf", "Hf", "Hf", "Hf", "C", "C", "C", "C", "C", "Hf", "Hf", "Hf", "Hf", "Hf", "C", "C", "C", "C", "C", "Hf", "Hf", "Hf", "Hf", "Hf", "C", "C", "C", "C", "C", "Hf", "Hf", "Hf", "Hf", "Hf", "Os", "Os", "Os", "Os", "Os", "Os", "Os", "Os", "Os", "Os", "Os", "Os", "Os", "Os", "Os", "Os", "Os", "Os", "Os", "Os", "Os", "Os", "Os", "Os", "Os", "Os", "Os", "Os", "Os", "Os", "Os", "Os", "Os", "Os", "Os", "Os", "Os", "Os", "Os", "Os", "Os", "Os", "Os", "Os", "Os", "Os", "Os", "Os"], "positions_angstrom": [[-6.548, -2.316, 5.5], [-6.548, 2.315, 5.5], [-3.274, -2.316, 5.5], [-3.274, 2.315, 5.5], [-3.274, -6.946, 5.5], [-6.548, -4.629, 5.58], [-6.548, 0.001, 5.58], [-3.274, -4.629, 5.58], [-3.274, 0.001, 5.58], [-3.274, -9.26, 5.58], [-4.912, -4.63, 7.022], [-4.912, 0.001, 7.022], [-1.638, -4.63, 7.022], [-1.638, 0.001, 7.022], [-8.186, -4.63, 7.022], [-4.911, -2.314, 7.056], [-4.911, 2.316, 7.056], [-1.637, -2.314, 7.056], [-4.911, -6.945, 7.056], [-8.185, -2.314, 7.056], [-6.548, -2.315, 8.716], [-6.548, 2.315, 8.716], [-3.274, -2.315, 8.716], [-3.274, 2.315, 8.716], [-3.274, -6.945, 8.716], [-6.548, -4.63, 8.716], [-6.548, 0.0, 8.716], [-3.274, -4.63, 8.716], [-3.274, 0.0, 8.716], [0.0, 0.0, 8.716], [-4.932, -4.641, 10.322], [-4.913, 0.039, 10.353], [-1.618, -4.615, 10.393], [-1.647, -0.016, 10.378], [-8.171, -4.658, 10.326], [-4.919, -2.321, 10.361], [-4.922, 2.32, 10.276], [-1.696, -2.316, 10.335], [-4.897, -6.958, 10.29], [-8.147, -2.302, 10.319], [-6.548, -2.305, 12.162], [-6.42, 2.446, 12.48], [-3.393, -2.31, 12.126], [-3.047, 2.331, 12.432], [-3.27, -6.968, 11.908], [-6.535, -4.653, 11.832], [-6.506, -0.004, 11.877], [-3.33, -4.689, 11.824], [-3.32, -0.021, 11.88], [-3.227, -9.168, 11.806], [-7.679, -4.077, 14.206], [-9.757, -2.466, 13.862], [-10.094, -5.344, 14.246], [-10.33, -7.908, 14.202], [-10.563, -10.719, 14.135], [-11.982, -1.037, 14.136], [-12.213, -3.605, 14.16], [-12.561, -6.474, 14.11], [-12.756, -9.109, 14.326], [-14.483, -2.171, 13.734], [-14.701, -4.846, 14.212], [-14.903, -7.49, 13.603], [-8.246, -2.67, 16.355], [-10.429, -1.116, 16.344], [-10.688, -3.814, 16.321], [-10.985, -6.538, 16.373], [-11.238, -9.248, 16.365], [-12.61, 0.415, 16.294], [-12.889, -2.284, 16.345], [-13.147, -4.977, 16.294], [-13.444, -7.663, 16.347], [-8.509, -5.376, 16.304], [-8.779, -8.062, 16.325], [-15.612, -6.165, 16.312], [-7.612, -4.091, 18.469], [-9.795, -2.548, 18.469], [-10.068, -5.248, 18.469], [-10.341, -7.95, 18.469], [-10.613, -10.65, 18.469], [-11.978, -1.004, 18.469], [-12.25, -3.705, 18.469], [-12.523, -6.406, 18.469], [-12.796, -9.107, 18.469], [-14.433, -2.162, 18.469], [-14.706, -4.863, 18.469], [-14.979, -7.564, 18.469], [-8.249, -2.676, 20.625], [-10.432, -1.133, 20.625], [-10.704, -3.834, 20.625], [-10.977, -6.535, 20.625], [-11.25, -9.236, 20.625], [-12.614, 0.411, 20.625], [-12.887, -2.29, 20.625], [-13.16, -4.991, 20.625], [-13.433, -7.692, 20.625], [-8.522, -5.377, 20.625], [-8.794, -8.078, 20.625], [-15.616, -6.149, 20.625]]}, "notes_on_the_results": {"warnings": ["The ceramic's top, from which the height is taken, is at its highest C, and 0.54 Å above the bare face's. Of the atoms in its outer 1 Å, 4 of 5 C have risen by 0.19 to 0.55 Å. The rest have kept their heights within 0.1 Å.", "The film wasn't laid on the reconstruction whose surface energy is given, but on a costlier one. On the lower one its height, its structure and any barrier could differ a good deal."], "why_null": "Values of work_of_adhesion_J_per_m2, work_to_part_J_per_m2, work_to_part_before_sides_relax_J_per_m2, work_to_part_by_PET_MAD_J_per_m2, given_back_as_sides_relax_J_per_m2 and contact_angle_degrees that aren't known to be sound are left out."}, "run_times": ["search of a film's placings with PET-MAD (98 atoms): 67 s on 16 vCPUs (AMD EPYC).", "r²SCAN+rVV10 relaxation of a slab, 5 runs (48 to 98 atoms): 38 to 630 s each on 16 vCPUs (AMD EPYC)."]}